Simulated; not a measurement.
{"material": "amorphous Sn₇₆Mg₁₈Ga₆ oxide", "nominal_atomic_percent": {"Ga": 2.15, "Mg": 6.45, "O": 64.16, "Sn": 27.24}, "how_its_cells_were_made": "The learned potential PET-MAD-S 1.6 cooled 6 melts of about 99 atoms (starting temperature 3200 to 3500 K) at 72 to 210 K/ps, with its pressure corrected to DFT's, to 45% of their starting temperature, and then to 300 K in a few ps. VASP, in r²SCAN+rVV10 without spin, then relaxed each glass's atoms and volume at 0 K. Springs kept the hot anions from pairing. So fast a quench leaves more disorder than a real glass has, and the composition may really crystallise or unmix.", "cell": "Number 2 of 6. One cell's values scatter about the glass's.", "atoms_in_the_cell": {"Ga": 2, "Mg": 7, "O": 64, "Sn": 27}, "structure": {"method": "A learned potential's quench, last relaxed in r²SCAN+rVV10 by our DFT code.", "cubic_cell_side_angstrom": 10.741, "positions_angstrom": {"Ga": [[6.69, 9.99, 4.75], [2.12, 3.4, 1.75]], "Mg": [[9.09, 10.52, 8.75], [9.92, 2.78, 10.43], [2.8, 6.37, 7.07], [2.41, 1.46, 10.06], [8.47, 5.3, 6.31], [6.98, 5.07, 10.55], [4.74, 2.74, 0.6]], "O": [[0.94, 2.09, 7.49], [1.55, 6.53, 5.39], [1.45, 9.46, 5.4], [4.44, 1.14, 10.15], [9.82, 3.86, 5.45], [6.31, 6.53, 7.38], [2.55, 8.02, 0.03], [8.23, 9.74, 3.74], [9.74, 6.62, 7.14], [10.27, 9.86, 10.37], [7.19, 0.55, 9.36], [4.98, 5.96, 4.5], [6.73, 4.24, 6.41], [10.73, 9.65, 7.69], [6.71, 9.03, 6.41], [0.96, 2.19, 0.54], [5.73, 0.81, 4.71], [7.83, 6.63, 5.01], [3.8, 5.93, 8.88], [3.78, 4.68, 6.45], [9.63, 7.77, 1.65], [10.0, 8.38, 4.8], [0.58, 9.71, 2.54], [1.34, 4.89, 7.67], [7.05, 6.8, 2.45], [5.42, 8.78, 4.1], [6.12, 4.07, 1.46], [8.62, 6.13, 10.61], [0.94, 3.89, 3.1], [3.26, 10.47, 3.49], [6.19, 7.06, 10.06], [3.14, 4.0, 0.28], [2.5, 2.14, 5.3], [7.29, 9.21, 0.67], [2.25, 10.64, 8.69], [1.42, 6.02, 1.41], [3.27, 2.37, 8.39], [5.11, 9.65, 8.99], [8.26, 8.71, 8.79], [4.51, 6.35, 1.39], [10.51, 1.31, 3.17], [2.7, 7.86, 3.27], [10.2, 5.98, 3.29], [5.68, 1.95, 7.34], [9.44, 1.71, 8.75], [1.95, 10.53, 0.49], [5.17, 3.19, 4.08], [1.75, 7.79, 7.84], [6.1, 1.36, 1.43], [3.42, 2.1, 2.07], [9.07, 1.25, 0.9], [7.96, 3.26, 10.45], [0.07, 4.55, 10.33], [8.01, 1.76, 6.61], [7.92, 2.6, 3.71], [3.52, 10.65, 6.38], [5.97, 3.89, 9.27], [9.05, 4.16, 7.96], [9.23, 3.93, 1.84], [4.7, 9.39, 1.22], [3.12, 4.71, 3.0], [4.11, 7.76, 6.28], [10.72, 7.31, 9.79], [10.44, 0.74, 5.76]], "Sn": [[0.11, 0.44, 1.24], [8.73, 7.49, 3.46], [3.43, 9.02, 4.92], [10.25, 10.29, 4.18], [5.08, 4.95, 2.92], [5.23, 4.84, 7.75], [7.36, 2.41, 8.65], [1.25, 8.95, 9.42], [4.36, 0.64, 8.1], [0.34, 7.91, 6.41], [5.93, 10.66, 0.06], [9.83, 2.48, 6.91], [1.63, 5.99, 3.49], [3.05, 6.0, 0.0], [6.58, 2.53, 5.39], [3.88, 1.61, 3.93], [6.38, 8.26, 8.38], [1.44, 0.2, 6.81], [10.15, 5.7, 1.18], [5.98, 7.29, 5.45], [10.44, 5.54, 8.66], [2.69, 9.26, 1.81], [9.92, 3.2, 3.6], [2.39, 3.36, 6.93], [8.95, 8.18, 10.57], [7.67, 2.54, 1.62], [5.91, 7.78, 1.2]]}}, "density": {"method": "The volume that VASP's r²SCAN+rVV10 gave after the learned potential's quench.", "known_error": "It was 4% from the measured density (root mean square) in 45 oxide glasses and dense films.", "g_per_cm3": 6.08}, "thermal_conductivity": {"method": "Calculated by the harmonic theory of Allen and Feldman, in r²SCAN+rVV10 without spin, by our plane-wave PAW DFT code. That relaxed the cell's atoms again at its volume, to 0.003 eV/Å, and found its force constants by perturbation theory, at 500 eV and Γ. They were interpolated to 4×4×4 wavevectors, with the long-ranged forces of the Born charges. A mode's diffusivity sums its couplings to the others by the heat flux, and we gave that sum's delta function a Gaussian's standard deviation of 1.1 meV, which is four spacings of the lower half of the modes. The modes have Bose–Einstein statistics, and the structure is frozen at every temperature. Anharmonicity, the long free paths of sound waves, any electrons' heat and a film's interfaces are left out.", "known_error": "It usually reads low, and it failed its check on films. For about 55 bulk oxide glasses at room temperature, it gave a median 0.8 of the measured value, and 0.65 to 1.1 for eight in ten. About a quarter of those were measured as diffusivities, which we multiplied by our own heat capacities. For 19 oxide and nitride films the median was 0.8 too, but that range was 0.5 to 1.6, and it predicted the changes between one laboratory's films no better than assuming none. In–Zn and In–Ga–Zn oxides read 0.45 to 0.75, and no oxide of Hf or Zr could be checked. Other temperatures are nearly unchecked, and the cold values can be much lower still, as Si₃N₄'s was at 100 K.", "at_300_k_w_per_m_k": 0.818, "along_x_y_and_z_at_300_k_w_per_m_k": [0.811, 0.827, 0.817], "by_temperature_w_per_m_k": {"100 K": 0.418, "150 K": 0.572, "200 K": 0.683, "250 K": 0.762, "300 K": 0.818, "400 K": 0.887, "500 K": 0.925, "600 K": 0.948}}, "dielectric_response": {"method": "Perturbation theory in r²SCAN+rVV10 by our DFT code, on a shifted 2×2×2 mesh, with the ions' part from the harmonic modes at Γ. One soft mode can dominate that part in a cell.", "known_error": "These weren't themselves checked against measurements. In 356 oxide cells both constants were a median 2% above those of a method in VASP, whose static constant erred by about 25% against measured oxides. That one was 1.6 to 1.8 times too high for five of nine films with much La or Zr, and only 0.4 to 0.6 of the four highest measured constants, those of Nb₂O₅, SrTa₂O₆, LaLuO₃ and a bismuth borate.", "electronic_dielectric_constant": 4.09, "static_dielectric_constant": 14.4, "mean_born_charges_e": {"Ga": 2.99, "Mg": 2.18, "O": -2.04, "Sn": 4.05}}, "notes_on_the_results": {"remarks": ["1 of the 6 melts showed Bragg peaks at first, and ended amorphous only when cooled again, faster."]}, "run_times": ["r²SCAN+rVV10 relaxation, perturbation theory with a field and Allen–Feldman sums in our DFT code (100 atoms): 586 s on 16 vCPUs (AMD EPYC)."]}